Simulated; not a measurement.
{"formula": "Y4Sb3Te", "space_group": "Pmmm", "property": "relaxed structure and formation energy", "method": {"name": "r²SCAN+rVV10", "program": "dft", "known_error": "On compounds with a large volume per atom in our tests, it missed measured formation enthalpies by 0.06 eV per atom and volumes by 1.7% on average. Its competing phases and elements may have used one too. Put on one zero, their energies agreed within 0.13 meV per atom in nine of ten, but about one magnetic run in fifty ended in another state."}, "notes": ["A learned potential took the relaxation's first steps, and DFT finished it. No distortion of lower symmetry was looked for, except any that an order of spins or orbitals brings, so the crystal may be unstable against one.", "The values with spin–orbit coupling rest on a further run, with no atom moved. All the others leave it out.", "The hull is built from a list of measured and predicted phases of these elements, in the same method. Most of those were relaxed by a learned potential and then loosely by DFT, which in a few left the potential's cell as it was.", "In our tests the cohesive energies of 22 transition metals missed by 0.4 eV per atom on average, and a compound carries its elements' errors in proportion.", "The states at the Fermi level are averaged over about 0.1 eV.", "A label such as Y1 counts that element's sites, in the structure's order.", "The formation energy is relative to hcp Y (ferromagnetic in r²SCAN+rVV10, unlike the real metal; the moments lower it by about 40 meV per atom), rhombohedral Sb and trigonal Te.", "Our list of phases has no other structure of this formula, so none was compared."], "values": {"formation_energy_eV_per_atom": -1.486, "energy_above_hull_meV_per_atom": 2, "cohesive_energy_eV_per_atom": 5.02, "band_gap_eV": 0.0, "states_at_fermi_level_per_eV_per_atom": 0.25, "unenhanced_sommerfeld_coefficient_mJ_per_K2_per_mol_of_atoms": 0.58, "density_g_per_cm3": 5.99, "volume_Å3_per_atom": 29.39, "magnetic_order": "none", "formation_energy_with_spin_orbit_eV_per_atom": -1.485, "band_gap_with_spin_orbit_eV": 0.0, "states_at_fermi_level_with_spin_orbit_per_eV_per_atom": 0.25, "dimensions_of_bonding": 3, "is_polar": false, "nearest_neighbours_Å": {"Y–Sb": 3.04, "Y–Te": 3.09}, "neighbours": {"Y1": "6 Sb (2 at 3.09 and 4 at 3.10 Å) [octahedron]", "Y2": "4 Sb at 3.08 Å and 2 Te at 3.09 Å", "Y3": "4 Sb (2 at 3.04 and 2 at 3.09 Å) and 2 Te at 3.14 Å", "Sb1": "6 Y (4 at 3.04 and 2 at 3.09 Å) [octahedron]", "Sb2": "6 Y (2 at 3.08, 2 at 3.09 and 2 at 3.10 Å) [octahedron]", "Te": "6 Y (2 at 3.09 and 4 at 3.14 Å) [TeY₆ octahedron]"}, "lowest_mixture_of_other_formulas": [{"formula": "Y5Sb4Te", "space_group": "I4/m", "share_of_atoms": 0.625, "formation_energy_eV_per_atom": -1.477, "structure_is_by_analogy": true}, {"formula": "Y3Sb2Te", "space_group": "Immm", "share_of_atoms": 0.375, "formation_energy_eV_per_atom": -1.506, "structure_is_from": "OQMD"}], "energy_above_that_mixture_meV_per_atom": 2}, "structure": {"cell": {"a": 4.365, "b": 6.171, "c": 8.731}, "sites": [["Y", "1a", 0, 0, 0], ["Y", "1c", 0, 0, 0.5], ["Y", "2t", 0.5, 0.5, 0.2419], ["Sb", "1e", 0, 0.5, 0], ["Sb", "2s", 0.5, 0, 0.2518], ["Te", "1g", 0, 0.5, 0.5]], "relaxed_in": "r²SCAN+rVV10", "before_relaxation": {"source": "a calculated one from the Alexandria database", "space_group": "Pmmm", "cell": {"a": 4.386, "b": 6.201, "c": 8.774}, "sites": [["Y", "1a", 0, 0, 0], ["Y", "1c", 0, 0, 0.5], ["Y", "2t", 0.5, 0.5, 0.242], ["Sb", "1e", 0, 0.5, 0], ["Sb", "2s", 0.5, 0, 0.2517], ["Te", "1g", 0, 0.5, 0.5]]}}, "notes_on_the_results": {"notes": ["The relaxed crystal is itself among the listed phases, one from Alexandria.", "No lower state came from starting with parallel spins."]}, "run_times": {"relaxation_and_ground_state": ["The learned potential PET-MAD, first guess at the structure, which DFT may not use (8 atoms): 12 s on 4 vCPUs (AMD EPYC).", "r²SCAN+rVV10 single point, 5 runs (8 atoms): from 9 s (140 k-points, light settings) to 20 s (54 k-points, spin-polarised) on 4 vCPUs (AMD EPYC), summing to 81 s.", "r²SCAN+rVV10 relaxation, 2 runs (8 atoms): 10 s (144 k-points, 5 steps) and 14 s (360 k-points, 4 steps) on 16 vCPUs (AMD EPYC).", "r²SCAN+rVV10 single point with band energies (8 atoms, 210 k-points, bands at 192 k-points): 12 s on 16 vCPUs (AMD EPYC).", "r²SCAN+rVV10 single point with density of states (8 atoms, 108 k-points, 864-point k-mesh for the density of states): 9 s on 16 vCPUs (AMD EPYC).", "r²SCAN+rVV10+SOC single point with density of states (8 atoms, 108 k-points, 864-point k-mesh for the density of states): 31 s on 16 vCPUs (AMD EPYC).", "Together these used 26 vCPU-minutes."]}}